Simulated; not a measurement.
{"defect": "As in place of Si", "place": "1.2 Å into the amorphous SiO₂ from interface 1, strained Si₀.₇₅Ge₀.₂₅(001) under SiO₂", "stack": "SiO₂ on strained Si₀.₇₅Ge₀.₂₅(001)", "series": ["an impurity on one Si site of amorphous SiO₂ (at atom Si131) in a stack of SiO₂ on strained Si₀.₇₅Ge₀.₂₅(001), by its element"], "model": "The clean cell has 208 atoms and is 10.9 × 10.9 Å in the plane. It repeats 18 Å of Si₀.₇₅Ge₀.₂₅ and 12 Å of amorphous SiO₂, with no vacuum. In the plane the Si₀.₇₅Ge₀.₂₅ has r²SCAN's lattice constant of Si (a = 5.444 Å). The alloy is ordered, but its atoms that bond to the film's anions are all Si, and so are those that bear H. Its band edges are those of a 16-atom cell of another order, which in r²SCAN lay within 0.06 eV (about 10% of the gap) of the mean of six random 64-atom ones. The film is one small, fully bonded network of about 2.2 g/cm³, which stands in for the glass. The channel's atoms with one, two and three bonds to O number 2, 5 and 2 at interface 1, and 2, 5 and 0 at interface 2. The cell has the bonds of a model of SiO₂ on Si(001). That is one of 48 networks that were annealed by switching bonds under a model of springs, with six H atoms on chosen sorts of site. The learned potential PET-MAD relaxed the lowest, and r²SCAN chose among eight for a low energy, a clean gap, a small field in the channel and a usual density. The cell was aged until 47 anneals and pushes with PET-MAD proposed nothing that r²SCAN put 0.01 eV lower. r²SCAN then relaxed its atoms and its period. A real interface has many local structures, and this is only one. The disorder of so small a cell leaves a built-in field of about 0.5 V/nm in the film, in HSE06, which shifts its levels with depth. The alloy's order has two planes of pure Si and two of half Ge in turn, which a trend with depth will follow. The three planes beside interface 2 have no Ge.", "method": "Plane-wave PAW DFT in our DFT code, with waves that fade out about a cutoff of 510 eV and end at 561, the one k-point (¼, ¼, ¼) and 0.01 eV of Gaussian smearing. The meta-GGA r²SCAN and the screened hybrid HSE06 each relaxed all the atoms, at a fixed lattice. The learned potential PET-MAD, which knows no charge, relaxed 136 starts near this site and proposed 32 forms. Rough neutral single points, and then the relaxed states' orbitals, suggested which charges could be stable with the Fermi level between about -1.6 and 2.5 eV on HSE06's scale below. No charge past ±4 was tried, nor past ±2 in a cell that differs from the clean one only by an O atom or an added H. r²SCAN relaxed the likeliest forms, and some that were built by rule, with the charge +1, 0 or −1. In each charge that it held, it also relaxed any new form among the lowest two that another learned potential found from those forms and 32 or more distortions. That search had two rounds, whose starts and forms are counted together, repeats included. The second had more and other distortions, and handed up to twice as many forms to r²SCAN. HSE06 relaxed the lowest of them and further starts, with the charge +1, 0 or −1. Each charge's lowest state was then solved again, in every functional, with a free spin and a search for lower electronic states. A charge counts only if it stays at the defect. Its periodic images are removed by this study's own solution of Komsa and Pasquarello's model, with a Gaussian charge and a fitted dipole between layers of calculated permittivity, lined up at the far atoms. As a check, HSE06 relaxed each state again in a cell of twice the area, without that search. A layer's band edges are calculated apart, in the same functional on a k-mesh, and lined up by the potential at its inner atoms. They are the bulk material's, and lack a thin layer's confinement, though a monolayer's are those of the lone sheet. A crystal's have r²SCAN's shift from spin–orbit coupling, which nothing else has, and a glass's lie in the tails of its bands. No energy has vibrations or temperature.", "known_errors": "Against 10 measured levels of dangling bonds at Si and SiC under SiO₂, HSE06 was 0.58 eV off on average (28% of the gap). That failed our check, as it did no better between like cases than predicting no change. On Si its +1/0 levels were on average 0.31 eV too low (28%), and its 0/−1 levels 0.13 eV too high (12%). On SiC those of a C adatom over a second-layer C, which may not be the measured centre, were 2.01 eV too high (62%). Against 46 measured levels of main-group defects in bulk crystals, placed in the middle of such stacks' channels, HSE06 gave a value for 43, and was 0.13 eV off on average (7% of the gap). That missed our marks, but beat predicting no change between like cases. Against 24 measured levels of transition metals placed likewise, HSE06 was 0.18 eV off on average (13% of the gap). That passed our check. Against 9 measured levels in insulators, which are less surely assigned, HSE06 gave a value for 7, and was 0.54 eV off on average (8% of the insulator's calculated gap), mostly too low. That missed our marks, but beat predicting no change between like cases. Against 36 measured valence offsets at insulators, HSE06 was 0.73 eV off on average (36% of their size), mostly too low. That missed our marks, but beat predicting no change between like cases. HSE06's isotropic hyperfine couplings were a median of 22% from 9 measured ones. That missed our marks, but beat predicting no change between like cases. A 4×4 k-mesh moved r²SCAN's formation energies of seven defects by up to 0.03 eV (about 1%) in a stack on Si that is 12 Å wide, and a Si vacancy's by 0.18 eV (about 5%) in one of 11 Å. The search for forms had one round unless the method says two, and it can miss a lower one, above all in a glass. After one round, a harder search put some charge over 0.1 eV lower in r²SCAN in 18 of 70 random defects, by 0.55 eV on average (19% of those formation energies) and up to 1.3. After two, a third round did so in 8 of 50 others, by 0.47 eV on average (23% of those formation energies) and up to 1.0. A state with fewer than two unpaired electrons had our DFT code's light search for lower electronic states, and its standard one lowered none of 180 such states. In 139 defects, VASP's r²SCAN levels on the same structures differed by 0.02 eV on average (0.8% of the first layer's HSE06 gap).", "notes": ["In HSE06 these atoms have left their sites in the clean stack, by up to 3.1 Å: in charge +1 and 0, O190; in charge −1, O191. The energies and levels of such a charge include that rearrangement.", "In charge −1 the atoms ended in different forms in HSE06 and r²SCAN, so part of their difference is one of structure.", "In HSE06's charge −1 one of the stack's own H atoms has left its bond (Si102–H109), which makes another defect. Its energy and levels include that reaction.", "The defect may have further levels in its own layer's wider gap, since a charge whose orbital lies in the bands of Si₀.₇₅Ge₀.₂₅ can't be kept on it here."], "conventions": "Edges, levels and orbitals count from each functional's own valence edge of Si₀.₇₅Ge₀.₂₅, where that layer comes nearest to the defect. A formation energy has the Fermi level there, and exchanges atoms with grey As and Si. A solid element has its r²SCAN structure, with rVV10 for As, a dense k-mesh, and no spin unless it's Cr, Mn, Fe, Co or Ni. Atoms keep their numbers in the clean stack. The near atoms' places count from the defect's centre, with z across the layers. Each is at its periodic image nearest that, so a bond may cross the cell's edge. An IAO charge is an atom's charge in our DFT code's intrinsic atomic orbitals. A distortion includes any shift of whole layers against each other, which so small a cell can exaggerate.", "the_site_in_the_clean_stack_in_HSE06": {"atoms": [{"atom": "Si131", "bonds_angstrom": ["O 1.610", "O 1.615", "O 1.623", "O 1.629"], "bond_angles_degrees": [106.8, 107.3, 109.0, 110.2, 111.5, 112.0], "iao_charge": 1.83}]}, "band_edges_eV": {"HSE06": {"Si₀.₇₅Ge₀.₂₅": {"valence": 0.0, "conduction": 0.91}, "amorphous SiO₂": {"valence": -3.82, "conduction": 3.65}}, "HISS": {"Si₀.₇₅Ge₀.₂₅": {"valence": 0.0, "conduction": 1.17}, "amorphous SiO₂": {"valence": -4.34, "conduction": 4.2}}, "TASK": {"Si₀.₇₅Ge₀.₂₅": {"valence": 0.0, "conduction": 0.84}, "amorphous SiO₂": {"valence": -3.64, "conduction": 4.86}}, "r²SCAN": {"Si₀.₇₅Ge₀.₂₅": {"valence": 0.0, "conduction": 0.57}, "amorphous SiO₂": {"valence": -3.22, "conduction": 3.14}}, "G₀W₀ from HSE06, in the bulk crystal, on HSE06's scale, with no like correction to the defect's levels": {"known_error": "G₀W₀'s edges aren't shown to be better than the hybrids'. It has no vertex terms or vibrations, its gap of Si is 1.41 eV, or 26% over the 1.12 measured at room temperature, and a start from r²SCAN made seven crystals' gaps 6 to 15% narrower.", "Si₀.₇₅Ge₀.₂₅": {"valence": -0.55, "conduction": 0.63}}}, "lowest held charges as the Fermi level rises through the gap of Si₀.₇₅Ge₀.₂₅": {"HSE06": ["+1", "0", "−1"], "HISS": ["+1", "0", "−1"], "TASK": ["+1", "−1"], "r²SCAN": ["+1", "0", "−1"]}, "charge_transition_levels": [{"charges": "+1/0", "eV": {"HSE06": 0.32, "HISS": 0.45, "TASK": 0.09, "r²SCAN": 0.06}, "against Si₀.₇₅Ge₀.₂₅": {"in the gap": ["HSE06", "HISS", "TASK", "r²SCAN"]}, "in_HSE06": {"both_charges_can_be_the_lowest": true, "mass_weighted_distortion_angstrom_root_u": 3.9, "that without the shift of the whole Si₀.₇₅Ge₀.₂₅ against the rest": 3.3, "from the edges of Si₀.₇₅Ge₀.₂₅, eV": {"over_valence": 0.32, "under_conduction": 0.59}, "from the edges of amorphous SiO₂, eV": {"over_valence": 4.14, "under_conduction": 3.33}, "at the fixed atoms of charge +1": {"vertical_level_eV": 0.66, "relaxation_energy_eV": 0.33}, "at the fixed atoms of charge 0": {"vertical_level_eV": -0.05, "relaxation_energy_eV": 0.37}, "eV in a cell of twice the area": 0.27}}, {"charges": "0/−1", "eV": {"HSE06": 0.34, "HISS": 0.6, "TASK": -0.04, "r²SCAN": 0.18}, "against Si₀.₇₅Ge₀.₂₅": {"in the gap": ["HSE06", "HISS", "r²SCAN"], "under the valence edge": ["TASK"]}, "in_HSE06": {"both_charges_can_be_the_lowest": true, "mass_weighted_distortion_angstrom_root_u": 18.5, "note": "The two charges differ in their bonds, so the distortion and any relaxation energy include that rebonding, which may have a barrier.", "from the edges of Si₀.₇₅Ge₀.₂₅, eV": {"over_valence": 0.34, "under_conduction": 0.58}, "from the edges of amorphous SiO₂, eV": {"over_valence": 4.16, "under_conduction": 3.32}, "eV in a cell of twice the area": 0.38}}], "U = E(q+1) + E(q−1) − 2E(q), in eV, by q": {"0": {"HSE06": 0.02, "HISS": 0.15, "TASK": -0.12, "r²SCAN": 0.12}}, "charge_states": [{"charge": "+1", "formation_energy_eV": {"HSE06": 5.17, "HISS": 5.33, "r²SCAN": 5.42}, "in_HSE06": {"net_spin_moment_mu_B": 0, "atoms": [{"atom": "As209", "bonds_angstrom": {"O204": 1.744, "O191": 1.762, "O190": 1.778}, "bond_angles_degrees": [97.0, 98.6, 103.2], "iao_charge": 1.36}, {"atom": "Si89", "bonds_angstrom": {"O107": 1.626, "O196": 1.633, "Si83": 2.282, "Si86": 2.333}, "bond_angles_degrees": [101.2, 101.4, 107.3, 109.7, 114.5, 121.3], "iao_charge": 1.03, "iao_charge_in_the_clean_stack": 0.47}, {"atom": "Si104", "bonds_angstrom": {"O196": 1.614, "O144": 1.624, "O190": 1.643, "Si96": 2.291}, "bond_angles_degrees": [105.1, 107.0, 108.0, 110.5, 112.5, 113.5], "iao_charge": 1.43, "iao_charge_in_the_clean_stack": 1.03}, {"atom": "Si99", "bonds_angstrom": {"O208": 1.612, "Si92": 2.313, "Ge91": 2.339}, "bond_angles_degrees": [110.4, 118.6, 119.8], "iao_charge": 0.79, "iao_charge_in_the_clean_stack": 1.11}, {"atom": "O190", "bonds_angstrom": {"Si104": 1.643, "As209": 1.778}, "bond_angles_degrees": [127.8], "iao_charge": -0.86, "iao_charge_in_the_clean_stack": -0.9}], "new_bonds_angstrom": {"Si89–O196": 1.63, "Si104–O190": 1.64, "O190–As209": 1.78, "O191–As209": 1.76, "O204–As209": 1.74}, "broken_bonds_angstrom": {"Si89–Si104": 2.97, "Si99–O190": 4.5}, "largest_move_of_a_host_atom_angstrom": {"within 5 Å": 3.01, "beyond": 0.29}, "included_correction_for_periodic_images_eV": -0.01, "near_atoms_angstrom": {"As209": [0.06, -0.06, -0.11], "O204": [0.43, 0.4, 1.53], "O190": [-1.15, 1.21, -0.42], "O191": [-1.03, -1.42, 0.09], "Si134": [0.3, 1.76, 2.43], "Si104": [-1.45, 2.0, -1.83], "Si125": [-2.65, -1.66, 0.26], "O196": [0.0, 2.36, -2.42], "Si99": [2.13, -1.11, -2.43], "O179": [-1.27, 2.05, 2.7], "O192": [0.95, 3.07, 1.72], "O201": [-2.92, -1.31, 1.82], "H109": [-1.07, -3.62, -0.83], "Ge91": [0.32, -2.24, -3.39], "O166": [1.82, -2.71, 2.48], "Ge103": [-3.73, -0.51, -1.64], "O208": [3.24, -1.97, -1.64], "O183": [3.26, -0.41, 2.55], "Si96": [-2.46, 0.59, -3.33], "O144": [-2.34, 3.32, -1.49], "Si92": [3.12, 0.64, -3.57], "Si89": [0.48, 3.23, -3.72], "O107": [1.4, 4.37, -3.01], "Si83": [1.78, 1.88, -5.01], "Si86": [-1.03, 4.55, -4.92]}}, "change of HSE06's formation energy in a cell of twice the area, eV": 0.06, "higher_forms_without_the_electronic_search": {"HSE06": [{"eV_higher": 0.04, "net_spin_moment_mu_B": 0, "new_bonds_angstrom": {"Si89–O196": 1.63, "Si99–O191": 1.64, "Si104–O190": 1.63, "O190–As209": 1.78, "O191–As209": 1.76, "O204–As209": 1.74}, "broken_bonds_angstrom": {"Si89–Si104": 2.97, "Si99–O190": 4.13, "Si125–O191": 4.77}}], "r²SCAN": [{"eV_higher": 0.07, "net_spin_moment_mu_B": 0, "new_bonds_angstrom": {"Si89–O196": 1.63, "Si99–O191": 1.65, "Si104–O190": 1.64, "O190–As209": 1.79, "O191–As209": 1.77, "O204–As209": 1.75}, "broken_bonds_angstrom": {"Si89–Si104": 2.98, "Si99–O190": 4.14, "Si125–O191": 4.75}}, {"eV_higher": 0.43, "net_spin_moment_mu_B": 0, "new_bonds_angstrom": {"Si89–O196": 1.68, "O190–As209": 1.74, "O191–As209": 1.77, "O204–As209": 1.75}, "broken_bonds_angstrom": {"Si89–Si104": 2.87}}, {"eV_higher": 1.27, "net_spin_moment_mu_B": 0, "new_bonds_angstrom": {"Si92–O190": 1.66, "Si99–As209": 2.61, "Si102–O191": 1.68, "O196–As209": 1.81, "O204–As209": 1.78}, "broken_bonds_angstrom": {"Ge91–Si102": 2.85, "Si92–Si99": 3.13}}, {"eV_higher": 1.74, "net_spin_moment_mu_B": 0, "new_bonds_angstrom": {"O190–As209": 1.67, "O191–As209": 1.69, "O196–As209": 1.69, "O204–As209": 1.68}}]}}, {"charge": "0", "formation_energy_eV": {"HSE06": 5.49, "HISS": 5.78, "r²SCAN": 5.48}, "in_HSE06": {"net_spin_moment_mu_B": 1, "atoms": [{"atom": "As209", "bonds_angstrom": {"O204": 1.765, "O191": 1.772, "O190": 1.797}, "bond_angles_degrees": [97.6, 98.6, 101.8], "iao_charge": 1.34}, {"atom": "Si99", "bonds_angstrom": {"O208": 1.643, "Si92": 2.328, "Ge91": 2.388}, "bond_angles_degrees": [107.4, 108.3, 112.5], "iao_charge": 0.53, "iao_charge_in_the_clean_stack": 1.11}, {"atom": "Si89", "bonds_angstrom": {"O107": 1.623, "O196": 1.636, "Si83": 2.288, "Si86": 2.344}, "bond_angles_degrees": [99.5, 101.5, 108.1, 110.0, 114.2, 121.9], "iao_charge": 1.03, "iao_charge_in_the_clean_stack": 0.47}, {"atom": "Si104", "bonds_angstrom": {"O196": 1.617, "O144": 1.62, "O190": 1.641, "Si96": 2.296}, "bond_angles_degrees": [106.0, 106.5, 107.0, 111.4, 111.8, 114.0], "iao_charge": 1.43, "iao_charge_in_the_clean_stack": 1.03}, {"atom": "O190", "bonds_angstrom": {"Si104": 1.641, "As209": 1.797}, "bond_angles_degrees": [125.0], "iao_charge": -0.86, "iao_charge_in_the_clean_stack": -0.9}], "new_bonds_angstrom": {"Si89–O196": 1.64, "Si104–O190": 1.64, "O190–As209": 1.8, "O191–As209": 1.77, "O204–As209": 1.77}, "broken_bonds_angstrom": {"Si89–Si104": 2.96, "Si99–O190": 4.46}, "largest_move_of_a_host_atom_angstrom": {"within 5 Å": 3.12, "beyond": 0.26}, "hirshfeld_spins": {"Si99": 0.49, "As209": 0.08, "Si92": 0.07}, "hyperfine_couplings_MHz": [{"atom": "As209", "isotope": "As-75", "isotropic": 1119.2, "principal_values": [1109.6, 1116.6, 1131.5]}, {"atom": "Si99", "isotope": "Si-29", "isotropic": -578.1, "principal_values": [-698.4, -520.5, -515.4]}, {"atom": "O208", "isotope": "O-17", "isotropic": -48.5, "principal_values": [-62.4, -41.9, -41.1]}, {"atom": "Si92", "isotope": "Si-29", "isotropic": -45.5, "principal_values": [-59.7, -39.2, -37.7]}], "localised_orbitals": [{"eV": -0.03, "spin": "up", "filling": 1.0, "share_on_the_near_atoms": 0.56, "largest_shares": {"Si99": 0.37, "Si92": 0.07, "As209": 0.07, "Ge91": 0.06}}], "included_correction_for_periodic_images_eV": 0.0, "near_atoms_angstrom": {"As209": [0.0, 0.0, 0.0], "O204": [0.28, 0.43, 1.69], "O191": [-1.06, -1.41, 0.16], "O190": [-1.25, 1.24, -0.35], "Si104": [-1.46, 1.98, -1.81], "Si134": [0.24, 1.83, 2.52], "Si125": [-2.67, -1.67, 0.27], "Si99": [2.15, -1.02, -2.16], "O196": [0.01, 2.32, -2.38], "O192": [0.9, 3.09, 1.74], "O201": [-2.99, -1.31, 1.82], "O179": [-1.31, 2.16, 2.82], "H109": [-1.05, -3.61, -0.86], "O166": [1.79, -2.68, 2.46], "Ge91": [0.47, -2.2, -3.38], "Ge103": [-3.73, -0.54, -1.65], "O183": [3.24, -0.37, 2.52], "Si96": [-2.43, 0.56, -3.33], "O208": [3.34, -2.01, -1.61], "O144": [-2.32, 3.32, -1.52], "Si92": [3.14, 0.53, -3.58], "Si89": [0.49, 3.18, -3.69], "O107": [1.39, 4.34, -3.0], "Si83": [1.81, 1.83, -4.98], "Si86": [-1.0, 4.51, -4.91]}}, "change of HSE06's formation energy in a cell of twice the area, eV": 0.01, "higher_forms_without_the_electronic_search": {"HSE06": [{"eV_higher": 0.04, "net_spin_moment_mu_B": 1, "new_bonds_angstrom": {"Si89–O196": 1.62, "Si99–O191": 1.64, "Si104–O190": 1.64, "O190–As209": 1.81, "O191–As209": 1.77, "O204–As209": 1.77}, "broken_bonds_angstrom": {"Si89–Si104": 3.03, "Si99–O190": 4.01, "Si125–O191": 4.14}}], "r²SCAN": [{"eV_higher": 0.04, "net_spin_moment_mu_B": 1, "new_bonds_angstrom": {"Si89–O196": 1.62, "Si99–O191": 1.64, "Si104–O190": 1.64, "O190–As209": 1.82, "O191–As209": 1.77, "O204–As209": 1.78}, "broken_bonds_angstrom": {"Si89–Si104": 3.03, "Si99–O190": 4.02, "Si125–O191": 4.12}}, {"eV_higher": 0.32, "net_spin_moment_mu_B": 1, "new_bonds_angstrom": {"Si102–O191": 1.69, "O190–As209": 1.76, "O196–As209": 1.79, "O204–As209": 1.77}, "broken_bonds_angstrom": {"Ge91–Si102": 2.99}}, {"eV_higher": 0.88, "net_spin_moment_mu_B": 1, "new_bonds_angstrom": {"Si92–O190": 1.65, "Si99–As209": 2.6, "Si102–O191": 1.69, "O196–As209": 1.81, "O204–As209": 1.79}, "broken_bonds_angstrom": {"Ge91–Si102": 2.86, "Si92–Si99": 3.1}}, {"eV_higher": 1.16, "net_spin_moment_mu_B": 1, "new_bonds_angstrom": {"O190–As209": 1.77, "O191–As209": 1.94, "O196–As209": 2.08, "O204–As209": 1.78}}]}}, {"charge": "−1", "formation_energy_eV": {"HSE06": 5.82, "HISS": 6.38, "r²SCAN": 5.66}, "in_HSE06": {"net_spin_moment_mu_B": 0, "atoms": [{"atom": "As209", "bonds_angstrom": {"O190": 1.765, "O204": 1.771, "O196": 1.782}, "bond_angles_degrees": [94.2, 96.8, 98.2], "iao_charge": 1.34}, {"atom": "Si102", "bonds_angstrom": {"Si94": 2.34, "Si97": 2.351, "Ge91": 2.399}, "bond_angles_degrees": [98.1, 98.9, 104.0], "iao_charge": -0.37, "iao_charge_in_the_clean_stack": 0.02}, {"atom": "H109", "bonds_angstrom": {"Si125": 1.455}, "iao_charge": -0.16, "iao_charge_in_the_clean_stack": -0.06}, {"atom": "Ge103", "bonds_angstrom": {"O191": 1.805, "Si96": 2.37, "Si105": 2.423, "Ge95": 2.476}, "bond_angles_degrees": [97.9, 102.7, 108.1, 110.5, 118.1, 120.5], "iao_charge": 0.38, "iao_charge_in_the_clean_stack": -0.24}, {"atom": "Si125", "bonds_angstrom": {"H109": 1.455, "O152": 1.611, "O191": 1.612, "O201": 1.652}, "bond_angles_degrees": [101.9, 108.2, 109.0, 110.3, 112.7, 114.4], "iao_charge": 1.5, "iao_charge_in_the_clean_stack": 1.51}], "new_bonds_angstrom": {"Ge103–O191": 1.81, "H109–Si125": 1.46, "O190–As209": 1.77, "O196–As209": 1.78, "O204–As209": 1.77}, "broken_bonds_angstrom": {"Si102–H109": 2.84, "Ge103–Si125": 3.31}, "largest_move_of_a_host_atom_angstrom": {"within 5 Å": 1.83, "beyond": 0.55}, "included_correction_for_periodic_images_eV": 0.04, "near_atoms_angstrom": {"As209": [0.07, 0.14, -0.02], "O190": [1.61, -0.06, -0.87], "O204": [0.81, 0.87, 1.41], "O196": [-0.45, 1.66, -0.79], "H109": [-0.93, -2.59, 0.62], "O191": [-2.62, -1.06, -0.58], "Si99": [2.11, -0.94, -2.16], "Si134": [0.4, 2.05, 2.43], "Si125": [-2.32, -2.17, 0.55], "Si104": [-1.16, 2.26, -2.13], "O179": [-1.22, 2.16, 2.55], "O201": [-2.57, -1.54, 2.05], "O166": [1.94, -2.58, 2.38], "Ge91": [0.43, -2.2, -3.33], "O192": [0.96, 3.49, 1.94], "Ge103": [-3.67, -0.35, -1.87], "Si96": [-2.26, 0.69, -3.47], "O183": [3.44, -0.36, 2.52], "Si102": [-0.78, -3.76, -1.96], "O152": [-3.33, -3.41, 0.35], "Si105": [-5.27, 0.95, -0.6], "Si97": [0.9, -5.39, -1.75], "Ge95": [-4.84, -1.9, -3.41], "Si94": [-2.18, -4.88, -3.48]}}, "change of HSE06's formation energy in a cell of twice the area, eV": 0.05, "higher_forms_without_the_electronic_search": {"HSE06": [{"eV_higher": 0.07, "net_spin_moment_mu_B": 0, "new_bonds_angstrom": {"Si102–O191": 1.73, "O190–As209": 1.75, "O196–As209": 1.78, "O204–As209": 1.77}}], "r²SCAN": [{"eV_higher": 0.07, "net_spin_moment_mu_B": 0, "new_bonds_angstrom": {"Si102–O191": 1.73, "O190–As209": 1.75, "O196–As209": 1.8, "O204–As209": 1.78}}, {"eV_higher": 0.45, "net_spin_moment_mu_B": 0, "new_bonds_angstrom": {"O190–As209": 1.78, "O191–As209": 2.21, "O196–As209": 1.82, "O204–As209": 1.91}}, {"eV_higher": 0.54, "net_spin_moment_mu_B": 0, "new_bonds_angstrom": {"Si89–O196": 1.64, "Si104–O190": 1.63, "O190–As209": 1.88, "O191–As209": 1.79, "O204–As209": 1.79}, "broken_bonds_angstrom": {"Si89–Si104": 2.97, "Si99–O190": 4.53}}, {"eV_higher": 0.77, "net_spin_moment_mu_B": 0, "new_bonds_angstrom": {"O190–As209": 1.79, "O191–As209": 2.14, "O196–As209": 1.96, "O204–As209": 1.8}}, {"eV_higher": 0.9, "net_spin_moment_mu_B": 0, "new_bonds_angstrom": {"O190–As209": 1.76, "O196–As209": 1.79, "O204–As209": 1.78}}, {"eV_higher": 1.01, "net_spin_moment_mu_B": 0, "new_bonds_angstrom": {"O190–As209": 1.78, "O191–As209": 1.79, "O204–As209": 1.76}}]}}], "to_add_to_HSE06's_formation_energies_eV": {"with Si from amorphous SiO₂ that is in equilibrium with the element O": -8.58}, "agreement_of_the_functionals": {"formation_energies_of_one_sign": "3 of 3"}, "run_times": ["r²SCAN relaxation in our DFT code (208 atoms): 37 s on 16 vCPUs (AMD EPYC).", "search of the defect's forms with the learned potential PET-MAD, 2 runs (208 atoms): 584 to 715 s each on 16 vCPUs (AMD EPYC).", "r²SCAN single point with a search for lower states in our DFT code (208 atoms): 97 s on 16 vCPUs (AMD EPYC).", "r²SCAN rough single points on the proposed forms in our DFT code, 8 runs (208 atoms): 78 to 106 s each on 16 vCPUs (AMD EPYC, AMD EPYC 9755).", "r²SCAN relaxation in our DFT code, 27 runs (208 atoms): 11 to 24 s each on one H100.", "relaxations with a learned potential, and not DFT, 6 runs (208 atoms): 5 to 34 s each on one shared H100.", "r²SCAN single point with a search for lower states in our DFT code, 3 runs (208 atoms): 11 to 12 s each on one H100.", "HSE06 relaxation in our DFT code (208 atoms): 221 s on 16 vCPUs (AMD EPYC).", "HSE06 single point with a search for lower states in our DFT code, 6 runs (208 atoms): 29 to 34 s each on one H100.", "HSE06 relaxation in our DFT code, 9 runs (208 to 416 atoms): 15 to 65 s each on one H100.", "HISS single point with a search for lower states in our DFT code, 3 runs (208 atoms): 44 to 47 s each on one H100.", "HISS single point with a search for lower states in our DFT code (208 atoms): 58 s on one H200.", "TASK single point with a search for lower states in our DFT code, 3 runs (208 atoms): 11 to 13 s each on one H100.", "TASK single point with a search for lower states in our DFT code (208 atoms): 91 s on 16 vCPUs (AMD EPYC).", "HSE06 relaxation in our DFT code (416 atoms): 40 s on one H200."]}